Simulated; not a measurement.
{"formula": "AgZrO(PO4)", "space_group": "C2/c", "property": "band gap", "method": {"name": "HSE06, without phonons or spin–orbit coupling, but for the values that name the coupling", "program": "dft"}, "structure": {"cell": {"a": 7.148, "b": 8.741, "c": 7.641, "beta": 116.9}, "sites": [["Ag", "4e", 0, 0.3264, 0.25], ["Zr", "4a", 0, 0, 0], ["P", "4e", 0, 0.6748, 0.25], ["O", "4e", 0, 0.0749, 0.25], ["O", "8f", 0.0736, 0.224, 0.6281], ["O", "8f", 0.1792, 0.4317, 0.8863]], "relaxed_in": "r²SCAN", "starting_structure": "a calculated one from the Alexandria database"}, "values": {"band_gap_eV": 4.7, "gap_type": "direct", "valence_top_at": "Γ", "conduction_bottom_at": "Γ", "least_direct_gap_eV": 4.7, "band_gap_with_spin_orbit_eV": 4.64}, "ground_state": {"method": "r²SCAN", "program": "dft", "energy_above_hull_meV_per_atom": 39, "band_gap_eV": 3.45, "magnetic_order": "none"}, "notes_on_the_results": {"notes": ["The gap with spin–orbit coupling is HSE06's, less the 0.06 eV that the coupling takes from the gap in r²SCAN on this structure."], "on_the_method": {"known_error": "In our tests on crystals other than halides to which it gave 4 to 6 eV, HSE06 missed 14 measured band gaps by 0.4 eV on average, nearly always too narrow, and 28 edges of absorption by as much, either way."}}, "run_times": {"this_property": ["HSE06 single point with band energies (16 atoms, 30 k-points, bands at 6 k-points): 26 s on 16 vCPUs (AMD EPYC).", "r²SCAN+SOC single point with band energies (16 atoms, 45 k-points, with a search for the band edges over many further k-points): 20 s on 16 vCPUs (AMD EPYC).", "Together these used 12 vCPU-minutes.", "Of these, the runs added for a study of the band edges with spin–orbit coupling (methods run: r²SCAN+SOC) used 5.3 vCPU-minutes.", "A calculation may also rest on runs that weren't added for it."]}}